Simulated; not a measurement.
{"formula": "Pb3Mn3(TeO6)(PO4)2", "space_group": "P321", "property": "effective masses", "method": {"name": "r²SCAN+U without spin–orbit coupling or phonons, as the bare bands' conductivity masses, averaged over each edge's carriers at 300 K", "program": "The DFT code and BoltzTraP2 26.3.1"}, "notes": ["A carrier's mass is the harmonic mean over directions.", "The distance to the next band is the least at one k-point, among the states within 0.1 eV of the edge.", "The masses are averaged over magnetic domains.", "A density-of-states mass is that of one band with both spins which would hold as many carriers.", "Spin–orbit coupling on its heavy atoms can change the masses markedly.", "The moments are held in their order, which a real crystal may have lost at 300 K. Another order, even of nearly the same energy, can halve or double a heavy mass.", "These masses can depend strongly on the U, and with the same U two codes differed by a quarter in one of our tests. Real carriers in such a crystal may hop as small polarons, which are left out.", "The remaining notes are on the crystal's structure and ground state.", "In our tests on oxides, the gap in r²SCAN with a U missed measured ones by 0.5 eV on average, and was about as often too wide as too narrow.", "With spin–orbit coupling a gap in r²SCAN+U is usually too narrow, so it needn't be nearer the real one than the gap without.", "r²SCAN+U can choose the wrong magnetic order, or give one to a crystal that really has none."], "caution": "Some of these results are doubtful; see the notes after them.", "values": {"electron_mass_mₑ": 0.55, "electron_masses_by_direction_mₑ": {"in the ab plane": 0.56, "along c": 0.53}, "electron_density_of_states_mass_mₑ": 0.49, "effective_density_of_conduction_states_at_300_K_per_cm3": 8.5e+18, "conduction_bottom_at": "A", "distance_to_the_next_conduction_band_of_its_spin_eV": 1.11, "distance_to_the_conduction_bottom_of_the_other_spin_eV": 0.01, "hole_mass_mₑ": 4.3, "hole_masses_by_direction_mₑ": {"in the ab plane": 3.9, "along c": 5.7}, "hole_density_of_states_mass_mₑ": 4.1, "effective_density_of_valence_states_at_300_K_per_cm3": 2.1e+20, "valence_top_at": "Γ", "distance_to_the_next_valence_band_of_its_spin_eV": 0.14, "distance_to_the_valence_top_of_the_other_spin_eV": 0.21}, "structure": {"cell": {"a": 8.538, "c": 5.342}, "sites": [["Pb", "3e", 0.3981, 0, 0], ["Mn", "3f", 0.7471, 0, 0.5], ["P", "2d", "1/3", "2/3", 0.439], ["Te", "1a", 0, 0, 0], ["O", "2d", "1/3", "2/3", 0.7243], ["O", "6g", 0.0874, 0.2125, 0.7933], ["O", "6g", 0.2121, 0.7379, 0.329]], "relaxed_in": "r²SCAN+U (U = 1.7 eV on Mn)", "starting_structure": "a calculated one from the Materials Project"}, "ground_state": {"method": "r²SCAN+U", "program": "dft", "energy_above_hull_meV_per_atom": 5, "magnetic_order": "ferrimagnetic", "kind_of_order_is_decided_in_this_method": false}, "notes_on_the_results": {"notes": ["The remaining notes are on the crystal's structure and ground state.", "The magnetic order is undecided, since the lowest states are too close to rank with confidence.", "The gap depends on the order: in r²SCAN+U and on the same k-points, another state, with opposed spins and no net moment, has a gap that is 0.08 eV wider."], "on_the_method": {"known_error": "We have no test on magnets or on bands as narrow as its holes', whose masses depend strongly on the functional and the U, and whose real carriers often hop as small polarons."}}, "run_times": {"this_property": ["r²SCAN+U single point with band energies, 5 runs (23 atoms, 144 k-points, spin-polarised): from 52 s (bands at 63 k-points) to 3.0 min (bands at 320 k-points) on 16 vCPUs (AMD EPYC), summing to 9.3 min.", "BoltzTraP2, band interpolation and Boltzmann transport (23 atoms, 5 bands, 422 irreducible k-points): 5 s on 4 vCPUs (AMD EPYC).", "Together these used 2.5 vCPU-hours."]}}